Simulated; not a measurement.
{"formula": "Tl2LaNpS4", "space_group": "P2/m", "property": "relaxed structure and formation energy", "method": {"name": "r²SCAN+rVV10", "program": "dft", "known_error": "On compounds of Pa to Cm in our tests, with or without rVV10, it missed over 50 measured formation enthalpies by 0.07 to 0.08 eV per atom and 147 volumes by 2.2% on average."}, "notes": ["A learned potential took the relaxation's first steps, and DFT finished it. No distortion of lower symmetry was looked for, except any that an order of spins or orbitals brings, so the crystal may be unstable against one.", "In our tests the cohesive energies of Th to Cm missed by up to 1 eV per atom.", "Without spin–orbit coupling, which lowers free atoms of Tl, Pb, Bi and Po, the cohesive energy is too high.", "A label such as Tl1 counts that element's sites, in the structure's order.", "A partly filled 5f shell has several states in r²SCAN, and a calculation can end in one that is up to 0.1 eV per atom above the lowest, with another gap and another ranking of the magnetic orders.", "The moments on neptunium are the spins alone, without the orbital moment, which opposes the spin and is usually as large or larger. The real moments on neptunium, and their order, may be quite different, or they may vanish.", "Neptunium has no stable isotope, so this crystal is radioactive.", "r²SCAN+rVV10 can choose the wrong magnetic order, or give one to a crystal that really has none."], "structure": {"cell": {"a": 7.255, "b": 4.185, "c": 7.757, "beta": 108.14}, "sites": [["Tl", "1a", 0, 0, 0], ["Tl", "1e", 0.5, 0.5, 0], ["La", "1f", 0, 0.5, 0.5], ["Np", "1g", 0.5, 0, 0.5], ["S", "2m", 0.2425, 0, 0.707], ["S", "2n", 0.2717, 0.5, 0.2959]], "relaxed_in": "r²SCAN+rVV10", "before_relaxation": {"source": "a calculated one from the Alexandria database", "space_group": "P2/m", "cell": {"a": 7.263, "b": 4.177, "c": 7.848, "beta": 107.93}, "sites": [["Tl", "1a", 0, 0, 0], ["Tl", "1e", 0.5, 0.5, 0], ["La", "1f", 0, 0.5, 0.5], ["Np", "1g", 0.5, 0, 0.5], ["S", "2m", 0.2439, 0, 0.7031], ["S", "2n", 0.2794, 0.5, 0.3033]]}}, "values": {"formation_energy_eV_per_atom": -1.613, "cohesive_energy_eV_per_atom": 4.88, "band_gap_eV": 1.09, "gap_is_direct": false, "least_direct_gap_eV": 1.16, "density_g_per_cm3": 6.77, "volume_Å3_per_atom": 27.98, "magnetic_order": "antiferromagnetic", "kind_of_order_is_decided_in_this_method": true, "net_moment_μB_per_formula_unit": 0.0, "dimensions_of_bonding": 3, "is_polar": false, "nearest_neighbours_Å": {"Np–S": 2.82, "La–S": 2.88, "Tl–S": 3.22}, "neighbours": {"Tl1": "6 S (4 at 3.27 and 2 at 3.28 Å) [TlS₆ octahedron, angles 79 to 101°]", "Tl2": "6 S at 3.22 Å [TlS₆ octahedron, angles 79 to 101°]", "La": "6 S (4 at 2.88 and 2 at 2.89 Å) [LaS₆ octahedron, angles 84 to 96°]", "Np": "6 S (2 at 2.82 and 4 at 2.83 Å) [NpS₆ octahedron, angles 85 to 95°]", "S1": "1 Np at 2.82 Å, 2 La at 2.88 Å and 3 Tl (2 at 3.22 and 1 at 3.28 Å)", "S2": "2 Np at 2.83 Å, 1 La at 2.89 Å and 3 Tl (1 at 3.22 and 2 at 3.27 Å)"}}, "notes_on_the_results": {"notes": ["Through its 6 S, Tl1 shares edges with 6 Tl, 4 La and 2 Np, and corners with 6 Np. Through its 6 S, Tl2 shares edges with 6 Tl, 2 La and 4 Np, and corners with 6 La. Through its 6 S, La shares edges with 6 Tl, 2 La and 4 Np, and corners with 6 Tl. Through its 6 S, Np shares edges with 6 Tl, 4 La and 2 Np, and corners with 6 Tl.", "The formation energy is relative to hcp Tl, double hcp La, α-Np and orthorhombic S₈.", "No energy above the hull was calculated in this method.", "Its gap is called direct or indirect in the zone of the magnetic cell, which is twice as large as the crystal's primitive cell and folds its bands. r²SCAN puts the filled 5f levels of neptunium too high and the empty ones too low, so the real gap may be much wider than r²SCAN's. The calculation leaves out spin–orbit coupling, which may narrow its gap. In our tests on 202 insulators with thallium, it took 0.15 eV off the gap in the median, and up to 1.0.", "The f electrons can settle in several states here, and a plain start needn't reach the lowest. So after a first relaxation and search of the magnetic orders, the DFT code searched for it, on coarse settings and with no symmetry imposed. The r²SCAN+rVV10 structure and order were then found again, starting from that search's orbitals. A lower state may still exist, as in a larger cell. Each search of the orbitals was also tried with a negligible U, of 10⁻⁶ eV, which can change where it ends. The crystal isn't compared with competing phases, since their orbitals weren't searched in that way. The ground state wasn't run with spin–orbit coupling."]}, "run_times": {"relaxation_and_ground_state": ["The learned potential PET-OMat, first guess at the structure, which DFT may not use (8 atoms): 10 s on 4 vCPUs (Intel Xeon).", "r²SCAN+rVV10 single point, 22 runs (spin-polarised): from 23 s (8 atoms, 48 k-points, light settings) to 7.2 min (16 atoms, 48 k-points) on 4 vCPUs (Intel Xeon), summing to 31 min.", "r²SCAN+rVV10 single point, 8 runs (16 atoms, spin-polarised): from 10 s (24 k-points, light settings) to 3.0 min (84 k-points) on 16 vCPUs, summing to 6.5 min.", "r²SCAN+rVV10 relaxation, 6 runs (spin-polarised): from 1.9 min (16 atoms, 84 k-points, 2 steps) to 4.8 min (16 atoms, 84 k-points, 4 steps) on 16 vCPUs, summing to 17 min.", "r²SCAN+rVV10 relaxation (16 atoms, 84 k-points, spin-polarised, 2 steps): 2.3 min on 32 vCPUs (AMD EPYC).", "r²SCAN+rVV10 relaxation, 2 runs (8 atoms, spin-polarised): 4.5 min (80 k-points, 6 steps) and 4.6 min (168 k-points, 3 steps) on 4 vCPUs (Intel Xeon).", "r²SCAN+rVV10 search for the lowest filling of the orbitals, 6 runs (spin-polarised, light settings): from 28 s (8 atoms, 12 k-points) to 63 s (16 atoms, 6 k-points) on 4 vCPUs (Intel Xeon), summing to 5.1 min.", "r²SCAN+rVV10 single point with band energies, 3 runs (16 atoms, 84 k-points, spin-polarised): from 4.5 min (bands at 8 k-points) to 7.8 min (bands at 73 k-points) on 4 vCPUs (Intel Xeon), summing to 18 min.", "Together these used 12 vCPU-hours."]}}